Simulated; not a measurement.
{"formula": "RbNiPdF6", "space_group": "C2", "property": "effective masses", "method": {"name": "r²SCAN+U without spin–orbit coupling or phonons, as the bare bands' conductivity masses, averaged over each edge's carriers at 300 K", "program": "The DFT code and BoltzTraP2 26.3.1"}, "notes": ["A carrier's mass is the harmonic mean over directions.", "The distance to the next band is the least at one k-point, among the states within 0.1 eV of the edge.", "A density-of-states mass is that of one band with both spins which would hold as many carriers.", "The moments are held in their order, which a real crystal may have lost at 300 K. Another order, even of nearly the same energy, can halve or double a heavy mass.", "Values are capped at 50 mₑ. A heavier mass is only rough, and the interpolation's noise can make it far too light.", "These masses can depend strongly on the U, and with the same U two codes differed by a quarter in one of our tests. Real carriers in such a crystal may hop as small polarons, which are left out.", "Coordinates of k are in the reciprocal axes of the conventional cell.", "The remaining notes are on the crystal's structure and ground state.", "r²SCAN+U can choose the wrong magnetic order, or give one to a crystal that really has none."], "caution": "Some of these results are doubtful; see the notes after them.", "values": {"electron_mass_mₑ": 27, "electron_masses_by_direction_mₑ": {"at 20° from [101]": 21, "along b": 22, "at 13° from [10−1]": "over 50"}, "electron_density_of_states_mass_mₑ": 10, "effective_density_of_conduction_states_at_300_K_per_cm3": 8.5e+20, "conduction_bottom_at": "zone-boundary point k = (0, 1, 0.5)", "distance_to_the_next_conduction_band_of_its_spin_eV": 3.87, "distance_to_the_conduction_bottom_of_the_other_spin_eV": 0.52, "hole_mass_mₑ": 19, "hole_masses_by_direction_mₑ": {"along a": 7.2, "along b": "over 50", "along c": "over 50"}, "hole_density_of_states_mass_mₑ": 12, "effective_density_of_valence_states_at_300_K_per_cm3": 1.1e+21, "valence_top_at": "Γ", "distance_to_the_next_valence_band_of_its_spin_eV": 1.02, "distance_to_the_valence_top_of_the_other_spin_eV": 0.88}, "structure": {"cell": {"a": 5.421, "b": 9.144, "c": 6.179, "beta": 90.88}, "sites": [["Rb", "2a", 0, 0, 0], ["Ni", "2b", 0, 0.6672, 0.5], ["Pd", "2b", 0, 0.3309, 0.5], ["F", "4c", 0.1382, 0.4932, 0.6722], ["F", "4c", 0.1688, 0.8067, 0.6925], ["F", "4c", 0.179, 0.1801, 0.6691]], "relaxed_in": "r²SCAN+U (U = 2.4 eV on Ni)", "starting_structure": "a calculated one from the Alexandria database"}, "ground_state": {"method": "r²SCAN+U", "program": "dft", "energy_above_hull_meV_per_atom": 68, "magnetic_order": "ferromagnetic", "kind_of_order_is_decided_in_this_method": false}, "notes_on_the_results": {"notes": ["Electrons, whose edge lies at the zone-boundary point k = (0, 1, 0.5): 20.9 mₑ at 20° from [101], 21.9 along b and 59 at 13° from [10−1], with a harmonic mean of 27.1. Their density-of-states mass, that of one band with both spins which would hold as many carriers as all their valleys do, is 10.5 mₑ. At the edge's own wavevector, the next band of its spin lies 6.69 eV higher. Among the states within 0.1 eV of the edge, that vertical distance falls to about 3.87 eV. The other spin's edge lies about 0.52 eV higher.", "Holes, whose edge lies at Γ: 7.15 mₑ along a, 75 along b and 340 along c, with a harmonic mean of 19.2. Their density-of-states mass, that of one band with both spins which would hold as many carriers as all their valleys do, is 12.1 mₑ. At the edge's own wavevector, the next band of its spin lies 1.26 eV lower. Among the states within 0.1 eV of the edge, that vertical distance falls to about 1.02 eV. The other spin's edge lies about 0.88 eV lower.", "The gap of these bands, 1.07 eV, is well under HSE06's, 2.82, but HSE06 can overstate the gaps of such compounds, so either may be the nearer.", "The remaining notes are on the crystal's structure and ground state.", "The magnetic order is undecided, since the lowest states are too close to rank with confidence.", "The crystal has moments on Pd, which has no U, and in our tests on such compounds the gap in r²SCAN+U was typically a third of HSE06's."], "on_the_method": {"known_error": "We have no test on magnets or on bands as narrow as its electrons' and holes', whose masses depend strongly on the functional and the U, and whose real carriers often hop as small polarons."}}, "run_times": {"this_property": ["r²SCAN+U single point with band energies, 4 runs (9 atoms, 240 k-points, spin-polarised): from 25 s (bands at 107 k-points) to 46 s (bands at 320 k-points) on 16 vCPUs (Intel Xeon), summing to 2.5 min.", "BoltzTraP2, band interpolation and Boltzmann transport (9 atoms, 2 bands, 233 irreducible k-points): 2 s on 4 vCPUs (AMD EPYC).", "Together these used 39 vCPU-minutes."]}}